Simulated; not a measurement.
{"formula": "KMnScS3", "space_group": "Cmcm", "property": "magnetic ground state among collinear orders", "method": {"name": "r²SCAN", "program": "dft", "known_error": "On insulators without a U in our tests, it told rightly whether a magnet has a net moment or is an antiferromagnet in 124 of 135, missed measured ordered moments by 0.4 μB on average, and gave an order to 9 of 22 that really have none. Its competing phases and elements may have used any of our builds. Put on one zero, their energies agreed within 0.13 meV per atom in nine of ten, but about one magnetic run in fifty ended in another state."}, "notes": ["The moments are spins alone, and a site's is that within a sphere whose radius is about 0.4 of its atom's shortest bond.", "A label such as S2 counts that element's sites, in the structure's order."], "caution": "Some of these results are doubtful; see the notes after them.", "structure": {"cell": {"a": 3.839, "b": 14.19, "c": 10.159}, "sites": [["K", "4c", 0, 0.2587, 0.25], ["Mn", "4c", 0, 0.5376, 0.25], ["Sc", "4a", 0, 0, 0], ["S", "4c", 0, 0.9401, 0.25], ["S", "8f", 0, 0.3804, 0.5524]], "relaxed_in": "r²SCAN", "starting_structure": "a calculated one from the Alexandria database"}, "values": {"magnetic_order": "antiferromagnetic", "kind_of_order_is_decided_in_this_method": true, "net_moment_μB_per_formula_unit": 0.0, "site_moments_μB": {"Mn": [3.89, -3.89], "S2": [0.04, -0.04]}, "list_of_orders": [{"order": "the ground state's order (spins opposed in all of the Mn–Mn pairs at 3.87 Å, none at 5.21 Å and half at 7.35 Å)", "energy_meV_per_magnetic_atom": -118}, {"order": "spins opposed in all of the Mn–Mn pairs at 3.87 Å, half at 5.21 Å and half at 7.35 Å", "energy_meV_per_magnetic_atom": -104}, {"order": "spins opposed in all of the Mn–Mn pairs at 3.87 Å, all at 5.21 Å and half at 7.35 Å", "energy_meV_per_magnetic_atom": -89}, {"order": "spins opposed in none of the Mn–Mn pairs at 3.87 Å, all at 5.21 Å and none at 7.35 Å", "energy_meV_per_magnetic_atom": -69}, {"order": "parallel spins", "energy_meV_per_magnetic_atom": 0}]}, "ground_state": {"method": "r²SCAN", "program": "dft", "energy_above_hull_meV_per_atom": 24}, "notes_on_the_results": {"notes": ["By their coarse meshes of k-points, the list's energies can be several meV off.", "Spins are opposed in all of the Mn–Mn pairs at 3.84 Å and in none at 5.19 Å. The spins form alternating (110) layers, 3.7 Å apart.", "This is the lowest state found from nine collinear starts. The list's distances and energies, per Mn, are from rougher runs with fewer k-points, on the structure relaxed from parallel spins. With the two compared states relaxed and with the full k-points, this state lies 126 meV per Mn below parallel spins. The list leaves out further states, from −68 up.", "Without a U, the gap in r²SCAN of a compound with moments on an open d shell can be several times too narrow."]}}